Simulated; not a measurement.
{"material": "amorphous Zn₅₁Sn₄₉ oxide", "family": "amorphous oxide semiconductors", "design": {"base": "Sn", "second": "Zn", "second_percent": 51, "third": null, "third_percent": 0, "fourth": null, "fourth_percent": 0}, "nominal_atomic_percent": {"O": 59.84, "Sn": 19.68, "Zn": 20.48}, "method": "One cell of this glass, which learned potentials quenched from the melt and DFT then relaxed. One cell's values scatter about the glass's. Springs kept the hot anions from pairing. So fast a quench leaves more disorder than a real glass has, and the composition may really crystallise or unmix. VASP then calculated the cells in r²SCAN+rVV10 at one k-point, without spin. A cell counts as relaxed if no force is over 0.15 eV/Å. A learned potential proposes how the ions follow a strain or a field, and directions in which it slides are pinned. That can leave one cell's modulus a fifth too high. The moduli are Voigt's averages, an upper bound. Neighbours are counted within 1.32 times the cation's usual distance to its three nearest anions, and their means are over the cations. The mean bond length averages each kind of bond's median. The formation energy is from the elements' crystals and molecules, whose runs had their own cutoff and k-meshes, with no correction. The electrons' responses are plain r²SCAN's. ε∞ is from our DFT code, by perturbation theory on a 3×3×3 mesh, with the cells as VASP had relaxed them. The ions' part of κ is VASP's, with Born charges from a finite field at one k-point. The spectrum is VASP's, of independent electrons on a 3×3×3 mesh, with the empty bands raised by HSE06's shift. Tauc's line is fitted where α is 30,000 to 200,000 per cm, and no gap is given where it ends well below the cells' lowest transitions. The index is at 633 nm, from our DFT code's ε∞, with that spectrum's dispersion.", "check_against_measurements": {"summary": "Against measurements on dense films and bulk glasses of oxides and oxynitrides, this method's mean error, and its root-mean-square error in a change, were: density 1% low and 5% (45 cases); Young's modulus 18% low and 21% (29 cases); index 1% high and 3% (34 cases); dielectric constant κ 3% low and 37% (76 cases); Tauc gap 13% low and 23% (31 cases, and 1 with no value). Over amorphous materials of all sorts, they were 1% high and 2% for 50 bond lengths, and 1% high and 13% for 53 coordination numbers. No formation energy or thermal conductivity was compared. Those cases had ε∞ from VASP's finite field at one k-point, so the index and κ with our DFT code's ε∞ haven't been compared with measurements.", "properties": {"density": {"bar": "met", "least_change_taken_as_resolved": "12%"}, "Young's modulus": {"bar": "missed, with an error in a change of 21% (23% among films), against a bar of 11% and 64% for predicting no change", "least_change_taken_as_resolved": "26%"}, "refractive index": {"bar": "missed, with an error in a change of 4.1% among films, against a bar of 3.5% and 19% for predicting no change", "least_change_taken_as_resolved": "7%"}, "dielectric constant κ": {"bar": "missed, with an error in a change of 37% (45% among films), against a bar of 15% and 90% for predicting no change", "least_change_taken_as_resolved": "57%"}, "mean bond length": {"bar": "missed, with an error in a change of 2.7% among films, against a bar of 2% and 22% for predicting no change", "least_change_taken_as_resolved": "4%"}, "mean coordination number": {"bar": "missed, with an error in a change of 13% (15% among films), against a bar of 10% and 69% for predicting no change", "least_change_taken_as_resolved": "17%"}}}, "atoms_in_the_cell": {"O": 61, "Sn": 20, "Zn": 21}, "density_g_per_cm3": 6.196, "youngs_modulus_gpa": 125.612, "mean_coordination": 5.098, "mean_bond_length_angstrom": 2.042, "formation_energy_ev_per_atom": -1.69, "static_dielectric_constant": 13.652, "refractive_index": 2.11, "bulk_modulus_gpa": 119.43, "shear_modulus_gpa": 47.411, "electronic_dielectric_constant": 4.226, "hse06_gap_between_levels_at_gamma_ev": 2.365, "failures": [], "structure_from_the_learned_potential": {"cubic_cell_side_angstrom": 10.836, "positions_angstrom": {"O": [[9.969, 8.187, 8.669], [2.87, 7.099, 8.305], [1.983, 9.955, 9.138], [10.52, 2.361, 6.736], [3.656, 5.46, 2.996], [1.028, 3.37, 10.386], [6.052, 7.272, 4.312], [6.205, 4.352, 1.587], [7.917, 6.847, 9.62], [5.35, 9.272, 5.953], [7.506, 2.513, 3.557], [2.201, 1.217, 5.915], [4.671, 1.288, 9.979], [0.121, 9.421, 5.655], [8.372, 9.137, 4.341], [9.559, 10.132, 10.619], [2.102, 1.86, 8.589], [6.561, 4.612, 4.939], [6.078, 6.883, 1.107], [0.476, 4.782, 8.12], [1.995, 2.957, 3.301], [3.559, 4.232, 7.98], [6.064, 4.261, 9.89], [3.868, 9.357, 0.67], [6.201, 0.502, 4.692], [0.419, 9.567, 2.897], [10.763, 6.167, 10.447], [8.931, 7.822, 1.752], [7.278, 1.575, 0.699], [0.697, 5.231, 1.905], [8.951, 4.388, 9.833], [4.61, 8.926, 8.756], [7.885, 8.162, 6.693], [5.151, 1.674, 2.132], [0.578, 6.603, 4.043], [7.218, 0.036, 7.714], [6.356, 9.546, 2.382], [1.955, 4.285, 5.625], [4.333, 0.629, 7.33], [3.33, 0.109, 3.511], [10.312, 3.924, 4.352], [6.812, 2.867, 7.196], [8.84, 0.215, 2.557], [10.057, 2.505, 1.342], [8.726, 5.057, 1.631], [3.212, 6.757, 5.704], [8.906, 5.684, 6.878], [0.622, 6.928, 6.569], [1.908, 0.563, 1.045], [6.703, 9.788, 10.18], [8.768, 0.489, 5.719], [2.807, 8.251, 3.421], [3.23, 6.484, 0.081], [9.548, 1.688, 9.085], [1.407, 8.529, 0.485], [3.82, 3.672, 0.534], [8.433, 6.31, 4.071], [2.825, 9.325, 6.197], [4.433, 2.328, 5.152], [0.041, 1.342, 3.832], [5.679, 6.306, 7.163]], "Sn": [[2.094, 5.578, 7.138], [10.365, 4.342, 0.513], [3.034, 8.331, 9.968], [7.283, 9.94, 5.906], [4.316, 7.887, 7.027], [6.877, 0.686, 2.571], [1.543, 8.075, 5.038], [4.088, 0.061, 5.35], [7.43, 7.939, 3.032], [9.679, 6.082, 8.759], [2.373, 9.74, 2.109], [0.886, 2.623, 5.136], [0.273, 2.769, 8.576], [6.408, 2.628, 5.28], [4.497, 5.472, 1.249], [7.238, 6.357, 5.84], [5.586, 10.75, 8.812], [7.416, 5.437, 0.085], [9.941, 10.486, 4.253], [5.604, 2.644, 0.388]], "Zn": [[2.053, 10.799, 7.405], [0.982, 1.904, 2.002], [1.374, 6.633, 0.816], [5.732, 8.864, 0.678], [5.698, 4.446, 7.984], [10.237, 5.553, 5.384], [0.251, 9.369, 9.802], [7.444, 4.618, 3.172], [10.023, 6.452, 2.67], [2.839, 3.756, 9.741], [3.677, 2.115, 3.23], [1.809, 4.957, 3.544], [9.834, 9.52, 1.546], [9.412, 2.625, 3.208], [9.057, 1.202, 0.044], [2.696, 0.82, 10.179], [8.548, 1.616, 7.406], [9.85, 8.294, 6.761], [4.222, 6.982, 3.973], [8.268, 8.824, 9.648], [3.436, 2.481, 6.998]]}}, "structure_relaxed_by_dft": {"cubic_cell_side_angstrom": 10.817, "positions_angstrom": {"O": [[9.949, 8.168, 8.661], [2.861, 7.084, 8.296], [1.972, 9.934, 9.113], [10.504, 2.357, 6.717], [3.661, 5.445, 3.004], [1.028, 3.357, 10.374], [6.05, 7.27, 4.315], [6.197, 4.339, 1.588], [7.887, 6.829, 9.604], [5.34, 9.256, 5.947], [7.49, 2.512, 3.551], [2.191, 1.208, 5.89], [4.657, 1.295, 9.955], [0.13, 9.421, 5.65], [8.36, 9.115, 4.326], [9.538, 10.112, 10.602], [2.085, 1.854, 8.563], [6.545, 4.608, 4.94], [6.081, 6.88, 1.134], [0.474, 4.773, 8.104], [1.988, 2.961, 3.288], [3.548, 4.23, 7.971], [6.06, 4.241, 9.865], [3.862, 9.349, 0.666], [6.19, 0.5, 4.682], [0.428, 9.541, 2.897], [10.75, 6.151, 10.423], [8.924, 7.8, 1.741], [7.262, 1.575, 0.694], [0.701, 5.217, 1.902], [8.937, 4.37, 9.811], [4.604, 8.912, 8.745], [7.874, 8.148, 6.683], [5.135, 1.674, 2.129], [0.589, 6.595, 4.033], [7.202, 0.038, 7.692], [6.351, 9.533, 2.377], [1.954, 4.278, 5.613], [4.326, 0.635, 7.319], [3.329, 0.107, 3.505], [10.282, 3.916, 4.337], [6.8, 2.863, 7.187], [8.826, 0.217, 2.549], [10.034, 2.492, 1.335], [8.712, 5.046, 1.628], [3.209, 6.742, 5.696], [8.882, 5.66, 6.872], [0.62, 6.921, 6.556], [1.909, 0.564, 1.041], [6.696, 9.78, 10.163], [8.759, 0.491, 5.701], [2.814, 8.237, 3.414], [3.241, 6.482, 0.084], [9.534, 1.669, 9.069], [1.402, 8.514, 0.484], [3.811, 3.677, 0.537], [8.433, 6.296, 4.073], [2.818, 9.307, 6.192], [4.417, 2.328, 5.145], [0.049, 1.334, 3.816], [5.666, 6.297, 7.157]], "Sn": [[2.09, 5.569, 7.126], [10.348, 4.328, 0.518], [3.024, 8.318, 9.948], [7.27, 9.922, 5.89], [4.311, 7.873, 7.019], [6.861, 0.688, 2.566], [1.545, 8.068, 5.026], [4.072, 0.06, 5.349], [7.415, 7.918, 3.013], [9.655, 6.071, 8.743], [2.376, 9.727, 2.106], [0.884, 2.622, 5.117], [0.263, 2.767, 8.562], [6.388, 2.626, 5.272], [4.494, 5.467, 1.257], [7.227, 6.346, 5.835], [5.576, 10.736, 8.797], [7.402, 5.415, 0.086], [9.926, 10.466, 4.24], [5.587, 2.637, 0.389]], "Zn": [[2.002, 10.781, 7.378], [0.982, 1.907, 1.987], [1.374, 6.62, 0.819], [5.722, 8.85, 0.674], [5.672, 4.436, 7.966], [10.211, 5.543, 5.367], [0.246, 9.349, 9.783], [7.444, 4.604, 3.175], [10.012, 6.436, 2.67], [2.825, 3.762, 9.731], [3.664, 2.12, 3.229], [1.817, 4.957, 3.54], [9.829, 9.498, 1.539], [9.393, 2.603, 3.198], [9.04, 1.191, 0.048], [2.686, 0.812, 10.148], [8.54, 1.61, 7.387], [9.842, 8.287, 6.751], [4.225, 6.977, 3.972], [8.255, 8.803, 9.641], [3.42, 2.475, 6.992]]}}, "run_times": ["r²SCAN response to a field in our DFT code, 4 runs (100 to 102 atoms): 32 to 38 s each on one H100."]}